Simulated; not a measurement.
{"formula": "TiRu7O16", "space_group": "Immm", "property": "core-level shift in X-ray photoemission", "of": {"line": "O 1s", "reference": "IrO₂, in space group 136"}, "method": {"name": "r²SCAN without spin–orbit coupling, with a core electron lifted to the Fermi level on one atom in a supercell of 96 atoms, and the valence electrons relaxed (ΔSCF). Our own script subtracts the reference crystal's result", "program": "VASP 6.6.1", "known_error": "Our only tests on magnets were ten lines of Fe, Co, Ni, NiO, Co₃Sn₂S₂, CuBi₂O₄ and VN (to which r²SCAN gives moments), of which divalent Cu's lay 1.5 eV below the measured one, and the others from 0.7 below to 0.4 above, while in ionic oxides without moments most lines were about 1 eV too high."}, "notes": ["The spins were started in the crystal's ferrimagnetic order. The reference, IrO₂, is calculated with no moments allowed, so any shift includes what the moments themselves do.", "The sites of O are numbered as the structure lists them, and a value without a site is the mean over its atoms.", "A positive shift is a higher binding energy than the reference's. The initial-state part is from the level's depth in the ground state, and the screening part is positive where the hole is screened less well than in the reference. Satellites, vibrations and surfaces are left out.", "The level's depth is from the crystal's own cell, and the screening part from two runs of the supercell with the same settings, with the hole and without. There the hole's atom is a species of its own, and the others may have softer PAW files.", "The reference was calculated at its measured structure.", "The remaining notes are on the crystal's structure and ground state.", "Without a U, r²SCAN can turn an insulating oxide or halide with moments into a metal.", "r²SCAN can give a metal moments that are too large, or that the real one lacks, and can choose the wrong order."], "caution": "Some of these results are doubtful; see the notes after them.", "structure": {"cell": {"a": 6.401, "b": 6.406, "c": 12.325}, "sites": [["Ti", "2a", 0, 0, 0], ["Ru", "2c", 0.5, 0.5, 0], ["Ru", "4i", 0, 0, 0.2483], ["Ru", "4j", 0.5, 0, 0.126], ["Ru", "4j", 0.5, 0, 0.3744], ["O", "4e", 0.3061, 0, 0], ["O", "4f", 0.1958, 0.5, 0], ["O", "8l", 0, 0.1962, 0.374], ["O", "8l", 0, 0.1973, 0.1222], ["O", "8m", 0.3018, 0, 0.2499]], "relaxed_in": "r²SCAN", "starting_structure": "an ordered model of a disordered alloy, made by putting other elements into a structure from the Materials Project or the Crystallography Open Database and relaxing it with the learned potential PET-OMat"}, "values": {"binding_energy_from_the_fermi_level_eV": 529.21, "binding_energy_shift_eV": -0.79, "initial_state_part_eV": -0.85, "screening_part_eV": 0.06, "binding_energy_from_the_fermi_level_by_site_eV": {"O1": 528.92, "O2": 529.27, "O3": 529.24, "O4": 529.17, "O5": 529.34}, "binding_energy_shift_by_site_eV": {"O1": -1.08, "O2": -0.73, "O3": -0.76, "O4": -0.83, "O5": -0.66}, "initial_state_part_by_site_eV": {"O1": -1.22, "O2": -0.73, "O3": -0.74, "O4": -1.02, "O5": -0.64}, "screening_part_by_site_eV": {"O1": 0.14, "O2": 0.0, "O3": -0.02, "O4": 0.19, "O5": -0.01}, "counted_from": "the Fermi level", "reference_counted_from": "the Fermi level"}, "ground_state": {"method": "r²SCAN", "program": "our DFT code", "energy_above_hull_meV_per_atom": 22, "magnetic_order": "ferrimagnetic"}, "notes_on_the_results": {"notes": ["A magnetic oxide or halide that has no gap here may be a false metal, whose orbitals can rearrange throughout the supercell once the hole lowers the symmetry, and so make the hole too cheap. A cell of 48 atoms gives the same cost within 0.1 eV, which shows no sign of such a rearrangement. It doesn't tell whether the real crystal has a gap.", "The remaining notes are on the crystal's structure and ground state.", "The ground state leaves out spin–orbit coupling, which is strong on Ru, and can change or remove the moments, and with them the order and any gap."]}, "run_times": {"this_property": ["VASP, r²SCAN ground state with its core levels, 2 runs: 61 s (6 atoms, 1,408 k-points) and 24 min (24 atoms, 360 k-points, spin-polarised) on 16 vCPUs (AMD EPYC).", "VASP, r²SCAN ΔSCF core-level binding energy from a ground state and a core-hole run, 11 runs: from 15 min (48 atoms, 75 k-points) to 72 min (96 atoms, 32 k-points, spin-polarised) on 16 vCPUs, summing to 7.3 h.", "Together these used 124 vCPU-hours.", "Its runs, timed or not, include those on its reference."]}}